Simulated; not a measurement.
{"formula": "Ra4ZrRu3O12", "space_group": "R-3m", "property": "relaxed structure and formation energy", "method": {"name": "r²SCAN", "program": "dft", "known_error": "On oxides and halides in our tests, it missed measured formation enthalpies by 0.07 eV per atom and volumes by 1% on average."}, "notes": ["A learned potential took the relaxation's first steps, and DFT finished it. No distortion of lower symmetry was looked for, except any that an order of spins or orbitals brings, so the crystal may be unstable against one.", "The values with spin–orbit coupling rest on a further run, with no atom moved and the spins started along c. All the others leave it out.", "The hull is built from a list of measured and predicted phases of these elements, in the same method. Most of those were relaxed by a learned potential and then loosely by DFT, which in a few left the potential's cell as it was.", "In our tests the cohesive energies of 22 transition metals missed by 0.4 eV per atom on average, and a compound carries its elements' errors in proportion.", "A label such as Ra1 counts that element's sites, in the structure's order.", "The formation energy is relative to bcc Ra, ω-Zr (lower in r²SCAN than its usual form), hcp Ru and O₂ molecules.", "Our list of phases has no other structure of this formula, so none was compared.", "Nearly all the compounds of Ra from which the hull is built are copies of like elements' compounds, so a missing competing phase is likelier than usual.", "Radium has no stable isotope, so this crystal is radioactive.", "Its gap is called direct or indirect in the zone of the magnetic cell, which is twice as large as the crystal's primitive cell and folds its bands.", "The magnetic orders were compared without spin–orbit coupling, which is strong on Ru, and can change which is lowest.", "r²SCAN can choose the wrong magnetic order, or give one to a crystal that really has none."], "caution": "Some of these results are doubtful; see the notes after them.", "structure": {"cell": {"a": 5.908, "c": 29.069}, "sites": [["Ra", "6c", 0, 0, 0.1286], ["Ra", "6c", 0, 0, 0.2873], ["Zr", "3a", 0, 0, 0], ["Ru", "3b", 0, 0, 0.5], ["Ru", "6c", 0, 0, 0.4124], ["O", "18h", 0.1516, 0.8484, 0.4555], ["O", "18h", 0.1638, 0.8362, 0.6258]], "relaxed_in": "r²SCAN", "before_relaxation": {"source": "a guess, made by putting other elements into another crystal's structure, with its cell estimated from like compounds, by learned potentials and a fit to DFT's volumes", "space_group": "R-3m", "cell": {"a": 5.901, "c": 29.156}, "sites": [["Ra", "6c", 0, 0, 0.1293], ["Ra", "6c", 0, 0, 0.2869], ["Zr", "3a", 0, 0, 0], ["Ru", "3b", 0, 0, 0.5], ["Ru", "6c", 0, 0, 0.4131], ["O", "18h", 0.1553, 0.8447, 0.4569], ["O", "18h", 0.1644, 0.8356, 0.6255]]}}, "values": {"formation_energy_eV_per_atom": -2.382, "energy_above_hull_meV_per_atom": 0, "cohesive_energy_eV_per_atom": 5.61, "band_gap_eV": 0.41, "gap_is_direct": false, "least_direct_gap_eV": 0.44, "density_g_per_cm3": 8.45, "volume_Å3_per_atom": 14.65, "magnetic_order": "antiferromagnetic", "kind_of_order_is_decided_in_this_method": true, "net_moment_μB_per_formula_unit": 0.0, "formation_energy_with_spin_orbit_eV_per_atom": -2.381, "band_gap_with_spin_orbit_eV": 0.38, "dimensions_of_bonding": 3, "is_polar": false, "nearest_neighbours_Å": {"Ru–O": 1.99, "Zr–O": 2.1, "Ra–O": 2.89}, "neighbours": {"Ra1": "12 O (6 at 2.96, 3 at 3.04 and 3 at 3.09 Å) [RaO₁₂ anticuboctahedron]", "Ra2": "12 O (3 at 2.89, 6 at 2.96 and 3 at 3.03 Å) [RaO₁₂ cuboctahedron]", "Zr": "6 O at 2.10 Å [ZrO₆ octahedron]", "Ru1 and Ru2": "6 O at 1.99 to 2.02 Å [RuO₆ octahedron, angles 83 to 97°]", "O1": "2 Ru at 1.99 and 2.02 Å (79° apart) and 4 Ra (1 at 2.89, 2 at 2.96 and 1 at 3.04 Å)", "O2": "1 Ru at 2.01 Å, 1 Zr at 2.10 Å (Ru–O–Zr 179°) and 4 Ra (2 at 2.96, 1 at 3.03 and 1 at 3.09 Å)"}, "shortest_distances_of_other_pairs_Å": {"Ru–Ru": 2.55, "Ra–Ru": 3.54, "Ra–Zr": 3.66}, "lowest_mixture_of_other_formulas": [{"formula": "Ra3ZrRu2O9", "space_group": "P6_3/mmc", "share_of_atoms": 0.75, "formation_energy_eV_per_atom": -2.504, "structure_is_by_analogy": true}, {"formula": "RaRuO3", "space_group": "P6_3/mmc", "share_of_atoms": 0.25, "formation_energy_eV_per_atom": -1.977, "structure_is_by_analogy": true}], "energy_above_that_mixture_meV_per_atom": -10}, "notes_on_the_results": {"notes": ["Through its 12 O, Ra1 shares faces with 7 Ra, 1 Zr and 6 Ru, and corners with 9 Ra and 3 Ru. Through its 12 O, Ra2 shares faces with 7 Ra, 3 Zr and 4 Ru, and corners with 9 Ra and 3 Ru. Through its 6 O, Zr shares faces with 8 Ra, and corners with 6 Ru. Through its 6 O, Ru1 shares faces with 6 Ra and 2 Ru, and corners with 6 Ra. Through its 6 O, Ru2 shares faces with 7 Ra and 1 Ru, and corners with 3 Ra and 3 Zr.", "The relaxed crystal is itself among the listed phases, one built by analogy with a form of Ba₄ZrRu₃O₁₂.", "Without a U, the gap in r²SCAN of a compound with moments on an open d shell can be several times too narrow."]}, "run_times": {"relaxation_and_ground_state": ["The learned potential PET-MAD, first guess at the structure, which DFT may not use (20 atoms): 11 s on 4 vCPUs (AMD EPYC).", "r²SCAN single point, 9 runs (20 atoms): from 28 s (64 k-points, light settings) to 95 s (64 k-points, spin-polarised, light settings) on 4 vCPUs (Intel Xeon), summing to 8.8 min.", "r²SCAN single point, 11 runs (spin-polarised): from 27 s (20 atoms, 338 k-points) to 3.7 min (40 atoms, 100 k-points) on 16 vCPUs, summing to 15 min.", "r²SCAN relaxation, 4 runs (spin-polarised): from 2.6 min (20 atoms, 196 k-points, 7 steps) to 6.2 min (20 atoms, 196 k-points, 9 steps) on 16 vCPUs (Intel Xeon), summing to 18 min.", "r²SCAN single point with band energies, 4 runs (40 atoms, spin-polarised): from 1.9 min (24 k-points, bands at 15 k-points) to 8.3 min (100 k-points, bands at 95 k-points) on 16 vCPUs (Intel Xeon), summing to 21 min.", "r²SCAN+SOC single point with band energies (40 atoms, 24 k-points, bands at 15 k-points): 18 min on 16 vCPUs (Intel Xeon).", "Together these used 20 vCPU-hours."]}}